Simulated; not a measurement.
{"series": "Ir through sheets with no defect", "what_changes": "the sheet", "about": "These values are gathered from the members' own records, and the series may have further members that aren't given here. A pair of members is compared in the methods that have both. The methods disagree on it if two put it in opposite orders, each by more than any stated margin, and it's otherwise too close to tell if one is within that margin. Signs are counted likewise. A percentage is null where the mean size is within the margin. Agreement between methods doesn't show that they're right.", "quantities": [{"quantity": "the barrier for one neutral atom to pass through, from where it lands on the upper face (0 where it falls into the opening; a low one can hide a deep trap, as it leaves out the energy to get away), in eV", "methods_and_checks": ["Plane-wave PAW DFT in our DFT code, on a neutral, free-standing sheet. r²SCAN+rVV10 (in TaS₂ and NbS₂, rev-vdW-DF2) relaxed the minima and paths, which the learned potential PET-MAD-S 1.6 proposed, and the other functionals are single points at its structures. The barriers are unchecked, as we found no measured one for a metal's passage through a known opening. Against related measurements, mostly on supported sheets or bulk crystals, r²SCAN+rVV10 missed two of our marks. Taking a top under the free atom's energy plus 0.3 eV as passable, it gave 4 of 5 reported outcomes (3 of them inferred with DFT's help), but not the only one that was blocked, Au at bilayer silica. For K on graphene it gave a binding 46% (0.46 eV) stronger, and a height just over 7% lower, than those on graphite, against marks of 25% and 7%. It met our marks on 6 bond lengths in graphene's holes (1.2% off on average; 4 are EXAFS fits of N-doped carbon powders) and on adatoms' sites and magnetism (5 of 6 right, but not Co's site). The search can miss a lower path or minimum. A second one, with other random starts and twice the effort, moved 5 of 58 random cases' barriers by over 0.1 eV: one down by 0.4 eV (53%), and four up by 8 to 14%. Another learned potential led DFT to a barrier over 0.1 eV lower in 2 of 27 (by 4 to 5%), and to such a deeper minimum in 1 of 28 (by 7% of its binding). Cells about twice as large moved 10 barriers by 0.05 eV on average (1.5% of their mean, but 45% of the smallest), and their binding energies by up to 7%, though the cases that depend most on the k-mesh weren't among them. In 4 cases VASP, on the same structures, differed by up to 0.02 eV in the barrier (at most 8%) and up to 0.13 eV in the binding energy (29% of that one)."], "members": [{"member": "graphene", "r²SCAN+rVV10": 6.99, "HSE06+rVV10": 7.74, "rev-vdW-DF2": 6.61, "RPBE": 6.48}, {"member": "hexagonal bilayer SiO₂", "note": "A trap lies on the path, out of which the atom has to climb about 1.3 eV in r²SCAN+rVV10, more than the barrier from above. In r²SCAN+rVV10 the cell's moment is 3 μB at the upper landing and 1 at the top, so the barrier assumes that the spin changes freely on the way. The top is a crossing of two electronic states, and not a smooth saddle. Other functionals would put that crossing elsewhere, so their single points there are probably too low.", "r²SCAN+rVV10": 0.44, "HSE06+rVV10": 0.48, "rev-vdW-DF2": 0.27, "RPBE": 0.86}, {"member": "monolayer 1H-MoSe₂", "r²SCAN+rVV10": 1.09, "HSE06+rVV10": 0.76, "rev-vdW-DF2": 1.1, "RPBE": 1.48}, {"member": "monolayer 1H-MoS₂", "r²SCAN+rVV10": 3.2, "HSE06+rVV10": 2.74, "rev-vdW-DF2": 3.19, "RPBE": 3.58}, {"member": "monolayer 1H-MoTe₂", "note": "A trap lies on the path, out of which the atom has to climb about 2.4 eV in r²SCAN+rVV10, more than the barrier from above.", "r²SCAN+rVV10": 0.31, "HSE06+rVV10": 0.43, "rev-vdW-DF2": 0.29, "RPBE": 0.36}, {"member": "monolayer 1H-NbS₂", "note": "A trap lies on the path, out of which the atom has to climb about 2.5 eV in rev-vdW-DF2, more than the barrier from above.", "rev-vdW-DF2": 1.97, "r²SCAN+rVV10": 2.21, "RPBE": 2.14}, {"member": "monolayer 1H-TaS₂", "note": "A trap lies on the path, out of which the atom has to climb about 3.0 eV in rev-vdW-DF2, more than the barrier from above.", "rev-vdW-DF2": 2.2, "r²SCAN+rVV10": 2.44, "RPBE": 2.41}, {"member": "monolayer 1H-WSe₂", "note": "A trap lies on the path, out of which the atom has to climb about 1.5 eV in r²SCAN+rVV10, more than the barrier from above.", "r²SCAN+rVV10": 1.35, "HSE06+rVV10": 1.37, "rev-vdW-DF2": 1.36, "RPBE": 1.71}, {"member": "monolayer 1H-WS₂", "r²SCAN+rVV10": 3.71, "HSE06+rVV10": 3.54, "rev-vdW-DF2": 3.78, "RPBE": 4.22}, {"member": "monolayer 1T-HfSe₂", "r²SCAN+rVV10": 1.1, "HSE06+rVV10": 1.22, "rev-vdW-DF2": 1.03, "RPBE": 1.17}, {"member": "monolayer 1T-HfS₂", "note": "The finer k-mesh moved r²SCAN+rVV10's barrier from 1.90 to 2.25 eV, so it probably depends on the cell's size too.", "r²SCAN+rVV10": 2.25, "HSE06+rVV10": 2.32, "rev-vdW-DF2": 1.95, "RPBE": 1.96}, {"member": "monolayer 1T-PtSe₂", "note": "A trap lies on the path, out of which the atom has to climb about 1.5 eV in r²SCAN+rVV10, more than the barrier from above. The finer k-mesh moved r²SCAN+rVV10's barrier from 0.77 to 1.05 eV, so it probably depends on the cell's size too.", "r²SCAN+rVV10": 1.05, "HSE06+rVV10": 0.91, "rev-vdW-DF2": 0.79, "RPBE": 0.92}, {"member": "monolayer 1T-PtS₂", "note": "A trap lies on the path, out of which the atom has to climb about 2.5 eV in r²SCAN+rVV10, more than the barrier from above.", "r²SCAN+rVV10": 2.09, "HSE06+rVV10": 2.09, "rev-vdW-DF2": 1.99, "RPBE": 2.09}, {"member": "monolayer 1T-SnS₂", "r²SCAN+rVV10": 1.79, "HSE06+rVV10": 1.69, "rev-vdW-DF2": 1.8, "RPBE": 1.86}, {"member": "monolayer 1T-TiS₂", "r²SCAN+rVV10": 1.34, "HSE06+rVV10": 1.26, "rev-vdW-DF2": 1.3, "RPBE": 1.26}, {"member": "monolayer 1T-ZrS₂", "note": "The finer k-mesh moved r²SCAN+rVV10's barrier from 1.72 to 2.03 eV, so it probably depends on the cell's size too.", "r²SCAN+rVV10": 2.03, "HSE06+rVV10": 2.08, "rev-vdW-DF2": 1.81, "RPBE": 1.77}, {"member": "monolayer GaS", "note": "A trap lies on the path, out of which the atom has to climb about 1.7 eV in r²SCAN+rVV10, more than the barrier from above.", "r²SCAN+rVV10": 0.38, "HSE06+rVV10": 0.4, "rev-vdW-DF2": 0.41, "RPBE": 0.56}, {"member": "monolayer GaSe", "note": "A trap lies on the path, out of which the atom has to climb about 3.4 eV in r²SCAN+rVV10, more than the barrier from above. A negative barrier means that those single points put the top's structure under the landing's, so that they show no barrier at that structure. In r²SCAN+rVV10 the cell's moment is 3 μB at the upper landing and 1 at the top, so the barrier assumes that the spin changes freely on the way. The finer k-mesh moved r²SCAN+rVV10's barrier from 0.10 to -0.03 eV, so it probably depends on the cell's size too.", "r²SCAN+rVV10": -0.03, "HSE06+rVV10": -0.08, "rev-vdW-DF2": -0.24, "RPBE": -0.17}, {"member": "monolayer InSe", "note": "A trap lies on the path, out of which the atom has to climb about 1.6 eV in r²SCAN+rVV10, more than the barrier from above.", "r²SCAN+rVV10": 0.73, "HSE06+rVV10": 0.72, "rev-vdW-DF2": 0.69, "RPBE": 0.82}, {"member": "monolayer h-BN", "note": "In r²SCAN+rVV10 the cell's moment is 3 μB at the upper landing and 1 at the top, so the barrier assumes that the spin changes freely on the way.", "r²SCAN+rVV10": 5.9, "HSE06+rVV10": 6.25, "rev-vdW-DF2": 5.2, "RPBE": 5.0}], "agreement": {"margin": 0.1, "all methods": {"on_each_member's_sign": {"agree": 19, "disagree": 0, "too_close_to_tell": 1}, "on_each_pair's_order": {"agree": 170, "disagree": 5, "too_close_to_tell": 15}}, "rev-vdW-DF2 against r²SCAN+rVV10": {"on_each_member's_sign": {"agree": 19, "disagree": 0, "too_close_to_tell": 1}, "on_each_pair's_order": {"agree": 177, "disagree": 0, "too_close_to_tell": 13}, "mean_difference": -0.144, "mean_absolute_difference_as_percent_of_the_mean_size": 7.7, "mean_absolute_difference_in_changes_between_members_as_percent_of_their_mean_size": 10.4}, "RPBE against r²SCAN+rVV10": {"on_each_member's_sign": {"agree": 19, "disagree": 0, "too_close_to_tell": 1}, "on_each_pair's_order": {"agree": 172, "disagree": 2, "too_close_to_tell": 16}, "mean_difference": 0.0055, "mean_absolute_difference_as_percent_of_the_mean_size": 12.2, "mean_absolute_difference_in_changes_between_members_as_percent_of_their_mean_size": 19.9}, "HSE06+rVV10 against r²SCAN+rVV10": {"on_each_member's_sign": {"agree": 17, "disagree": 0, "too_close_to_tell": 1}, "on_each_pair's_order": {"agree": 143, "disagree": 0, "too_close_to_tell": 10}, "mean_difference": 0.0111, "mean_absolute_difference_as_percent_of_the_mean_size": 8.0, "mean_absolute_difference_in_changes_between_members_as_percent_of_their_mean_size": 13.3}}}, {"quantity": "the atom's binding energy in the deepest minimum that was found at the opening with the sheet's atoms in their places, from the free atom (positive where it binds), in eV", "methods_and_checks": ["Plane-wave PAW DFT in our DFT code, on a neutral, free-standing sheet. r²SCAN+rVV10 (in TaS₂ and NbS₂, rev-vdW-DF2) relaxed the minima and paths, which the learned potential PET-MAD-S 1.6 proposed, and the other functionals are single points at its structures. The barriers are unchecked, as we found no measured one for a metal's passage through a known opening. Against related measurements, mostly on supported sheets or bulk crystals, r²SCAN+rVV10 missed two of our marks. Taking a top under the free atom's energy plus 0.3 eV as passable, it gave 4 of 5 reported outcomes (3 of them inferred with DFT's help), but not the only one that was blocked, Au at bilayer silica. For K on graphene it gave a binding 46% (0.46 eV) stronger, and a height just over 7% lower, than those on graphite, against marks of 25% and 7%. It met our marks on 6 bond lengths in graphene's holes (1.2% off on average; 4 are EXAFS fits of N-doped carbon powders) and on adatoms' sites and magnetism (5 of 6 right, but not Co's site). The search can miss a lower path or minimum. A second one, with other random starts and twice the effort, moved 5 of 58 random cases' barriers by over 0.1 eV: one down by 0.4 eV (53%), and four up by 8 to 14%. Another learned potential led DFT to a barrier over 0.1 eV lower in 2 of 27 (by 4 to 5%), and to such a deeper minimum in 1 of 28 (by 7% of its binding). Cells about twice as large moved 10 barriers by 0.05 eV on average (1.5% of their mean, but 45% of the smallest), and their binding energies by up to 7%, though the cases that depend most on the k-mesh weren't among them. In 4 cases VASP, on the same structures, differed by up to 0.02 eV in the barrier (at most 8%) and up to 0.13 eV in the binding energy (29% of that one)."], "members": [{"member": "graphene", "r²SCAN+rVV10": 1.19, "HSE06+rVV10": 1.17, "rev-vdW-DF2": 1.51, "RPBE": 0.65}, {"member": "hexagonal bilayer SiO₂", "note": "The top is a crossing of two electronic states, and not a smooth saddle. Other functionals would put that crossing elsewhere, so their single points there are probably too low.", "r²SCAN+rVV10": 1.19, "HSE06+rVV10": 0.96, "rev-vdW-DF2": 1.59, "RPBE": 0.6}, {"member": "monolayer 1H-MoSe₂", "r²SCAN+rVV10": 2.97, "HSE06+rVV10": 2.86, "rev-vdW-DF2": 3.2, "RPBE": 1.99}, {"member": "monolayer 1H-MoS₂", "r²SCAN+rVV10": 3.2, "HSE06+rVV10": 3.03, "rev-vdW-DF2": 3.45, "RPBE": 2.45}, {"member": "monolayer 1H-MoTe₂", "note": "In its deepest minimum the guest has opened a bond of the sheet, and pushed one Mo 1.6 Å from its site. That minimum still counts, as each atom keeps at least half of its bonds.", "r²SCAN+rVV10": 5.4, "HSE06+rVV10": 5.77, "rev-vdW-DF2": 5.51, "RPBE": 4.19}, {"member": "monolayer 1H-NbS₂", "rev-vdW-DF2": 6.87, "r²SCAN+rVV10": 6.32, "RPBE": 5.74}, {"member": "monolayer 1H-TaS₂", "rev-vdW-DF2": 6.46, "r²SCAN+rVV10": 5.97, "RPBE": 5.32}, {"member": "monolayer 1H-WSe₂", "r²SCAN+rVV10": 2.7, "HSE06+rVV10": 2.55, "rev-vdW-DF2": 2.94, "RPBE": 1.7}, {"member": "monolayer 1H-WS₂", "r²SCAN+rVV10": 2.81, "HSE06+rVV10": 2.69, "rev-vdW-DF2": 3.08, "RPBE": 2.06}, {"member": "monolayer 1T-HfSe₂", "r²SCAN+rVV10": 4.88, "HSE06+rVV10": 4.78, "rev-vdW-DF2": 5.39, "RPBE": 4.31}, {"member": "monolayer 1T-HfS₂", "note": "The finer k-mesh moved r²SCAN+rVV10's barrier from 1.90 to 2.25 eV, so it probably depends on the cell's size too.", "r²SCAN+rVV10": 4.86, "HSE06+rVV10": 4.78, "rev-vdW-DF2": 5.23, "RPBE": 4.13}, {"member": "monolayer 1T-PtSe₂", "note": "In r²SCAN+rVV10 a minimum with an atom of the sheet out of its place lies 0.37 eV deeper. In its deepest minimum the guest has taken the site of one Pt, which it has pushed 2.1 Å away. That minimum still counts, as that atom keeps at least half of its bonds. The finer k-mesh moved r²SCAN+rVV10's barrier from 0.77 to 1.05 eV, so it probably depends on the cell's size too.", "r²SCAN+rVV10": 4.43, "HSE06+rVV10": 4.14, "rev-vdW-DF2": 4.73, "RPBE": 3.74}, {"member": "monolayer 1T-PtS₂", "note": "In its deepest minimum the guest has taken the site of one Pt, which it has pushed 2.3 Å away. That minimum still counts, as that atom keeps at least half of its bonds.", "r²SCAN+rVV10": 4.7, "HSE06+rVV10": 4.5, "rev-vdW-DF2": 4.92, "RPBE": 3.9}, {"member": "monolayer 1T-SnS₂", "r²SCAN+rVV10": 5.67, "HSE06+rVV10": 5.38, "rev-vdW-DF2": 6.13, "RPBE": 4.99}, {"member": "monolayer 1T-TiS₂", "r²SCAN+rVV10": 5.47, "HSE06+rVV10": 5.11, "rev-vdW-DF2": 5.87, "RPBE": 4.89}, {"member": "monolayer 1T-ZrS₂", "note": "The finer k-mesh moved r²SCAN+rVV10's barrier from 1.72 to 2.03 eV, so it probably depends on the cell's size too.", "r²SCAN+rVV10": 5.26, "HSE06+rVV10": 5.13, "rev-vdW-DF2": 5.63, "RPBE": 4.57}, {"member": "monolayer GaS", "r²SCAN+rVV10": 5.62, "HSE06+rVV10": 5.52, "rev-vdW-DF2": 5.77, "RPBE": 4.89}, {"member": "monolayer GaSe", "note": "The finer k-mesh moved r²SCAN+rVV10's barrier from 0.10 to -0.03 eV, so it probably depends on the cell's size too.", "r²SCAN+rVV10": 5.9, "HSE06+rVV10": 5.91, "rev-vdW-DF2": 5.93, "RPBE": 4.86}, {"member": "monolayer InSe", "r²SCAN+rVV10": 5.65, "HSE06+rVV10": 5.65, "rev-vdW-DF2": 5.68, "RPBE": 4.55}, {"member": "monolayer h-BN", "r²SCAN+rVV10": 1.06, "HSE06+rVV10": 0.9, "rev-vdW-DF2": 0.99, "RPBE": 0.23}], "agreement": {"margin": 0.1, "all methods": {"on_each_member's_sign": {"agree": 20, "disagree": 0}, "on_each_pair's_order": {"agree": 167, "disagree": 11, "too_close_to_tell": 12}}, "rev-vdW-DF2 against r²SCAN+rVV10": {"on_each_member's_sign": {"agree": 20, "disagree": 0}, "on_each_pair's_order": {"agree": 177, "disagree": 3, "too_close_to_tell": 10}, "mean_difference": 0.281, "mean_absolute_difference_as_percent_of_the_mean_size": 6.8, "mean_absolute_difference_in_changes_between_members_as_percent_of_their_mean_size": 10.2}, "RPBE against r²SCAN+rVV10": {"on_each_member's_sign": {"agree": 20, "disagree": 0}, "on_each_pair's_order": {"agree": 172, "disagree": 4, "too_close_to_tell": 14}, "mean_difference": -0.774, "mean_absolute_difference_as_percent_of_the_mean_size": 18.2, "mean_absolute_difference_in_changes_between_members_as_percent_of_their_mean_size": 11.2}, "HSE06+rVV10 against r²SCAN+rVV10": {"on_each_member's_sign": {"agree": 18, "disagree": 0}, "on_each_pair's_order": {"agree": 142, "disagree": 3, "too_close_to_tell": 8}, "mean_difference": -0.118, "mean_absolute_difference_as_percent_of_the_mean_size": 4.0, "mean_absolute_difference_in_changes_between_members_as_percent_of_their_mean_size": 8.5}}}]}